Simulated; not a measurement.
{"formula": "Ba2Au5Al5", "space_group": "Amm2", "property": "optical response and colour of a metal", "method": {"name": "r²SCAN", "program": "dft", "known_error": "In our tests on 21 metals, its reflectance near 633 nm missed the measured one by 4 percentage points in the median, but by 19 to 28 in copper, TiN and AuAl₂, and in an earlier test by 38 in VN."}, "notes": ["The spectrum is that of independent particles, without local fields or spin–orbit coupling. The free electrons' damping isn't calculated, but taken as 0.1 eV. The transitions between bands are smeared by 0.1 eV, and their lifetimes, which would smooth peaks and dips, are left out.", "A reflectance is a flat surface's at normal incidence, and the colour is that of its mirror reflection in daylight. They and ε are means over polarisations. The film is free-standing and has that mean ε, and the sunlight is AM1.5G. The sphere is far smaller than the wavelength, and a value for a range is a mean over photon energy.", "r²SCAN puts the filled d bands of Au too high, so any transitions from them begin too low, in a true metal by some tenths of an eV.", "The lowest plasmon is taken as the first energy at which ε₁ rises through zero with an ε₂ under 2, or under 5 if that zero is sharp. The strongest peak of energy loss can lie far higher. Over 8 eV ε₁ often grazes zero, so the plasmon can be many eV wide, and another zero could have counted. Its energy hasn't been tested against measurement."], "values": {"unscreened_plasma_energy_of_free_electrons_eV": 3.03, "least_unscreened_plasma_energy_over_polarisations_eV": 2.84, "polarisation_of_plasmon_and_onset": "none, as they are those of the mean ε", "lowest_plasmon_eV": 10.62, "interband_onset_eV": null, "reflectance_percent": {"450 nm": 55, "550 nm": 54, "633 nm": 56, "650 nm": 56}, "permittivity_at_633_nm": {"ε1": -1.9, "ε2": 21}, "interband_ε2": {"0.5 eV": 49, "0.75 eV": 45, "1 eV": 33, "1.25 eV": 29, "1.5 eV": 28, "2 eV": 21, "3 eV": 13, "5 eV": 5.4}, "plasmonic_quality_−ε1/ε2_at_633_nm": 0.09, "colour_CIELAB": {"L*": 79, "a*": 1, "b*": 0, "C*": 1}, "sunlight_absorbed_by_an_opaque_piece_percent": 42, "daylight_through_a_10_nm_film_percent": 23, "width_of_hyperbolic_range_eV": 0.0, "absorption_of_a_small_sphere_in_water_um2_per_um3": {"400 to 700 nm": 16, "700 to 1350 nm": 5.1}, "mean_interband_ε2_from_800_to_2500_nm": 36}, "structure": {"cell": {"a": 5.553, "b": 11.03, "c": 8.402}, "sites": [["Ba", "2a", 0, 0, 0], ["Ba", "2b", 0.5, 0, 0.3276], ["Au", "2a", 0, 0, 0.596], ["Au", "4d", 0, 0.1942, 0.3598], ["Au", "4e", 0.5, 0.1897, 0.9289], ["Al", "2b", 0.5, 0, 0.7469], ["Al", "8f", 0.2489, 0.2016, 0.6446]], "relaxed_in": "r²SCAN", "starting_structure": "a calculated one, made by putting other elements into a structure from the Materials Project or the Crystallography Open Database and relaxing it with the learned potential PET-OMat"}, "ground_state": {"method": "r²SCAN", "program": "dft", "energy_above_hull_meV_per_atom": 0, "magnetic_order": "none"}, "notes_on_the_results": {"notes": ["The free electrons' plasma energy is 3.03 eV (2.8 along a, 3.1 along b and 3.1 along c). The mean ε₁ first rises through zero at 0.59 eV, but with an ε₂ of 55 that is too damped to count as a plasmon. The lowest zero that is sharp, or has little loss, is the plasmon at 10.62 eV.", "The mean ε₂ of the transitions between bands is already over 1 at 0.3 eV, the lowest energy that is looked at, so no onset is given. A clear window, in which it stays under 1 just above the plasmon, is looked for only where the plasmon lies under 5 eV.", "At 633 nm, by axis, ε is −4.1 + 25i along a, −2.1 + 20i along b and 0.61 + 19i along c. Depending on the polarisation, it reflects 61% along a, 55% along b and 52% along c, a contrast of 8 points by the unrounded values.", "The absorption of a small sphere of it in water has no strong, clear peak between 0.5 and 5 eV, but rises to 93 μm² per μm³ by 5 eV. The sphere's plasmon needs ε₁ near −3.5 and a small ε₂.", "From 0.55 eV to 2.42 eV, ε₁ is negative for one polarisation and positive for another. But to count as hyperbolic it has to be larger in size than ε₂ in both, and no such range is 0.05 eV wide. Within that stretch it comes nearest at 1.20 eV, where ε is 15 + 38i along a, −1.9 + 25i along b and −6.1 + 27i along c."]}, "run_times": {"this_property": ["r²SCAN single point with independent-particle optics (12 atoms, 240 k-points, 120-point k-mesh for the optics, 150 bands, k·p interpolation between the k-points): 2.1 min on 4 vCPUs (AMD EPYC)."]}}